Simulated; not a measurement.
{"material": "amorphous Si₅₁B₂₇Ba₂₂ oxide", "family": "silicate glasses and oxynitrides", "design": {"base": "Si", "second": "B", "second_percent": 27, "third": "Ba", "third_percent": 22, "fourth": null, "fourth_percent": 0, "nitrogen": 0}, "nominal_atomic_percent": {"B": 10.21, "Ba": 8.32, "O": 62.19, "Si": 19.28}, "method": "One cell of this glass, which learned potentials quenched from the melt and DFT then relaxed. One cell's values scatter about the glass's. Springs kept the hot anions from pairing. So fast a quench leaves more disorder than a real glass has, and the composition may really crystallise or unmix. VASP then calculated the cells in r²SCAN+rVV10 at one k-point, without spin. A cell counts as relaxed if no force is over 0.15 eV/Å. A learned potential proposes how the ions follow a strain or a field, and directions in which it slides are pinned. That can leave one cell's modulus a fifth too high. The moduli are Voigt's averages, an upper bound. Neighbours are counted within 1.32 times the cation's usual distance to its three nearest anions, and their means are over the cations. The mean bond length averages each kind of bond's median. The formation energy is from the elements' crystals and molecules, whose runs had their own cutoff and k-meshes, with no correction. The electrons' responses are plain r²SCAN's. The spectrum is of independent electrons on a finer mesh, with the empty bands raised by HSE06's shift. Tauc's line is fitted where α is 30,000 to 200,000 per cm, and no gap is given where it ends well below the cells' lowest transitions. The index is at 633 nm, from ε∞ in a finite field, with that spectrum's dispersion.", "check_against_measurements": {"summary": "Against measurements on dense films and bulk glasses of oxides and oxynitrides, this method's mean error, and its root-mean-square error in a change, were: density 1% low and 5% (45 cases); Young's modulus 18% low and 21% (29 cases); index 1% high and 3% (34 cases); dielectric constant κ 3% low and 37% (76 cases); Tauc gap 13% low and 23% (31 cases, and 1 with no value). Over amorphous materials of all sorts, they were 1% high and 2% for 50 bond lengths, and 1% high and 13% for 53 coordination numbers. No formation energy or thermal conductivity was compared.", "properties": {"density": {"bar": "met", "least_change_taken_as_resolved": "12%"}, "Young's modulus": {"bar": "missed, with an error in a change of 21% (23% among films), against a bar of 11% and 64% for predicting no change", "least_change_taken_as_resolved": "26%"}, "refractive index": {"bar": "missed, with an error in a change of 4.1% among films, against a bar of 3.5% and 19% for predicting no change", "least_change_taken_as_resolved": "7%"}, "dielectric constant κ": {"bar": "missed, with an error in a change of 37% (45% among films), against a bar of 15% and 90% for predicting no change", "least_change_taken_as_resolved": "57%"}, "Tauc gap": {"bar": "missed, with an error in a change of 23%, against a bar of 9% and 39% for predicting no change", "least_change_taken_as_resolved": "26%"}, "mean bond length": {"bar": "missed, with an error in a change of 2.7% among films, against a bar of 2% and 22% for predicting no change", "least_change_taken_as_resolved": "4%"}, "mean coordination number": {"bar": "missed, with an error in a change of 13% (15% among films), against a bar of 10% and 69% for predicting no change", "least_change_taken_as_resolved": "17%"}}}, "atoms_in_the_cell": {"B": 10, "Ba": 8, "O": 61, "Si": 19}, "density_g_per_cm3": 3.296, "youngs_modulus_gpa": 68.212, "mean_coordination": 4.703, "mean_bond_length_angstrom": 2.016, "formation_energy_ev_per_atom": -2.958, "bulk_modulus_gpa": 46.514, "shear_modulus_gpa": 27.163, "failures": [], "structure_from_the_learned_potential": {"cubic_cell_side_angstrom": 11.146, "positions_angstrom": {"B": [[9.14, 7.635, 7.345], [6.779, 2.629, 6.274], [2.183, 4.755, 9.126], [6.074, 5.275, 3.982], [1.202, 7.186, 4.291], [3.833, 8.752, 10.141], [6.322, 4.607, 7.472], [10.7, 6.241, 5.912], [9.177, 4.981, 10.237], [5.83, 1.343, 10.426]], "Ba": [[9.567, 2.861, 8.18], [9.435, 3.713, 3.858], [6.936, 7.012, 10.308], [6.309, 1.788, 2.899], [3.556, 1.857, 7.179], [3.567, 9.048, 1.964], [10.984, 0.061, 2.863], [2.788, 7.494, 7.508]], "O": [[0.638, 5.453, 1.038], [9.146, 10.566, 0.341], [5.77, 3.826, 8.444], [5.468, 0.589, 9.349], [2.667, 4.117, 3.115], [1.049, 4.211, 9.833], [0.798, 2.638, 7.334], [4.15, 10.389, 5.314], [0.278, 8.006, 3.633], [7.802, 1.698, 6.511], [3.71, 6.249, 1.682], [7.185, 3.953, 6.621], [2.938, 4.374, 0.447], [5.912, 8.879, 3.685], [3.323, 3.697, 9.065], [9.795, 6.357, 4.741], [9.596, 6.191, 10.769], [5.058, 5.186, 10.605], [2.394, 6.822, 3.721], [2.704, 5.976, 9.734], [8.79, 0.929, 4.263], [1.823, 5.106, 7.766], [7.275, 10.258, 2.029], [7.992, 7.446, 6.635], [9.582, 3.799, 10.843], [9.383, 2.126, 1.748], [1.414, 10.117, 0.952], [6.787, 6.218, 4.742], [6.688, 10.756, 5.227], [2.216, 3.911, 5.572], [0.055, 10.061, 9.81], [6.715, 9.976, 8.089], [4.697, 5.529, 3.997], [8.683, 8.571, 3.541], [8.365, 4.975, 9.199], [8.871, 10.458, 6.513], [5.619, 2.335, 5.752], [6.702, 4.27, 3.402], [5.955, 5.931, 7.292], [0.601, 2.533, 3.864], [0.917, 6.731, 5.54], [4.665, 8.775, 8.857], [9.83, 6.713, 2.099], [10.427, 1.427, 10.456], [6.913, 9.648, 10.494], [5.548, 8.264, 6.091], [10.292, 7.015, 7.07], [2.373, 8.862, 9.854], [4.141, 7.555, 10.911], [0.301, 7.908, 0.173], [5.29, 2.571, 10.641], [9.045, 8.592, 8.354], [4.407, 0.204, 2.891], [0.645, 2.884, 0.92], [4.424, 9.935, 10.734], [10.821, 4.79, 6.222], [6.791, 0.926, 0.212], [8.954, 0.024, 8.952], [2.017, 10.505, 3.851], [7.004, 7.646, 1.59], [3.066, 1.738, 4.542]], "Si": [[9.868, 7.445, 3.541], [1.361, 4.192, 0.282], [1.079, 4.079, 6.736], [2.059, 3.029, 4.191], [10.711, 6.606, 0.729], [5.62, 10.037, 9.449], [7.23, 8.721, 2.693], [6.558, 6.963, 6.135], [3.351, 0.161, 4.078], [3.639, 5.938, 0.011], [7.522, 10.615, 0.48], [1.095, 9.265, 10.813], [4.777, 3.839, 9.755], [10.002, 11.043, 10.183], [8.314, 10.013, 7.982], [5.575, 9.603, 5.115], [3.354, 5.59, 3.114], [8.087, 0.363, 5.55], [10.243, 2.553, 0.507]]}}, "structure_relaxed_by_dft": {"cubic_cell_side_angstrom": 11.102, "positions_angstrom": {"B": [[9.132, 7.589, 7.352], [6.737, 2.569, 6.27], [2.174, 4.731, 9.077], [6.04, 5.269, 3.952], [1.184, 7.177, 4.259], [3.822, 8.741, 10.084], [6.355, 4.548, 7.466], [10.664, 6.2, 5.896], [9.158, 4.994, 10.144], [5.817, 1.345, 10.384]], "Ba": [[9.526, 2.822, 8.138], [9.349, 3.716, 3.889], [6.916, 6.984, 10.245], [6.28, 1.792, 2.862], [3.507, 1.727, 7.184], [3.543, 9.0, 1.949], [10.943, 0.102, 2.888], [2.687, 7.495, 7.482]], "O": [[0.681, 5.481, 1.009], [9.122, 10.511, 0.356], [5.825, 3.762, 8.45], [5.48, 0.61, 9.283], [2.651, 4.111, 3.093], [1.054, 4.161, 9.797], [0.807, 2.593, 7.284], [4.151, 10.361, 5.333], [0.246, 8.023, 3.651], [7.729, 1.61, 6.552], [3.695, 6.224, 1.652], [7.195, 3.888, 6.592], [2.957, 4.323, 0.431], [5.844, 8.801, 3.663], [3.335, 3.703, 8.973], [9.746, 6.333, 4.734], [9.574, 6.193, 10.706], [5.053, 5.175, 10.54], [2.361, 6.831, 3.647], [2.678, 5.961, 9.699], [8.746, 0.97, 4.267], [1.785, 5.094, 7.734], [7.212, 10.2, 2.023], [7.979, 7.407, 6.644], [9.514, 3.805, 10.769], [9.281, 2.153, 1.749], [1.406, 10.157, 0.949], [6.785, 6.167, 4.743], [6.693, 10.653, 5.178], [2.231, 3.903, 5.55], [0.069, 10.068, 9.749], [6.701, 9.932, 8.026], [4.666, 5.566, 3.998], [8.61, 8.536, 3.542], [8.38, 5.004, 9.074], [8.88, 10.379, 6.476], [5.571, 2.305, 5.744], [6.637, 4.268, 3.328], [5.969, 5.869, 7.295], [0.58, 2.542, 3.867], [0.928, 6.67, 5.495], [4.62, 8.78, 8.777], [9.803, 6.693, 2.096], [10.375, 1.446, 10.436], [6.896, 9.608, 10.431], [5.53, 8.198, 6.078], [10.294, 6.989, 7.06], [2.355, 8.849, 9.825], [4.143, 7.541, 10.843], [0.278, 7.942, 0.197], [5.248, 2.554, 10.635], [9.032, 8.551, 8.363], [4.386, 0.171, 2.881], [0.607, 2.904, 0.953], [4.42, 9.93, 10.674], [10.77, 4.747, 6.192], [6.779, 0.921, 0.208], [8.907, 0.038, 8.923], [2.01, 10.415, 3.89], [6.974, 7.581, 1.574], [3.045, 1.722, 4.519]], "Si": [[9.806, 7.426, 3.539], [1.369, 4.173, 0.293], [1.082, 4.046, 6.699], [2.054, 3.019, 4.174], [10.675, 6.61, 0.72], [5.606, 10.014, 9.379], [7.169, 8.662, 2.682], [6.553, 6.909, 6.139], [3.339, 0.142, 4.08], [3.639, 5.921, 11.097], [7.492, 10.561, 0.482], [1.087, 9.28, 10.781], [4.774, 3.812, 9.71], [9.959, 11.022, 10.153], [8.304, 9.964, 7.949], [5.548, 9.533, 5.102], [3.335, 5.586, 3.094], [8.062, 0.334, 5.538], [10.163, 2.582, 0.519]]}}, "run_times": ["melt and quench on the learned potential PET-MAD-S 1.6 (with VASP's single points, to correct its pressure), 6 runs (98 to 100 atoms): 3,056 to 3,287 s each on 4 vCPUs (AMD EPYC).", "r²SCAN+rVV10 relaxation in VASP, 6 runs (98 to 100 atoms): 257 to 1,413 s each on 16 vCPUs (AMD EPYC).", "r²SCAN response to a field in VASP, 4 runs (98 to 100 atoms): 1,050 to 1,658 s each on 16 vCPUs (AMD EPYC, Intel Xeon).", "r²SCAN+rVV10 force constants in VASP, 4 runs (98 to 100 atoms): 386 to 775 s each on 16 vCPUs (AMD EPYC).", "r²SCAN+rVV10 elastic constants in VASP, 6 runs (98 to 100 atoms): 562 to 1,096 s each on 16 vCPUs (AMD EPYC, Intel Xeon).", "HSE06 levels in VASP, 4 runs (98 to 100 atoms): 141 to 277 s each on 16 vCPUs (AMD EPYC, Intel Xeon).", "r²SCAN optical spectrum in VASP, 4 runs (98 to 100 atoms): 322 to 549 s each on 16 vCPUs (AMD EPYC, Intel Xeon)."]}